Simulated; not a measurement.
{"material": "ZrO2 with Al on 6.25% of the cation sites and W on 3.12% of the cation sites, stress-free", "series": ["Fluorite oxides with 2 Al on cation sites and 1 W on cation sites, in a cell of 32 formula units, stress-free: the host changes", "ZrO2 with 2 X on cation sites and 1 W on cation sites, in a cell of 32 formula units, stress-free: the element X changes", "ZrO2 with 2n Al on cation sites and n W on cation sites, in a cell of 32 formula units, stress-free: the number n changes"], "method": "Plane-wave PAW DFT in our DFT code, with static nuclei, in a neutral periodic cell of 32 formula units, Zr29Al2WO64. Structures were searched with the learned potential PET-MAD, which also proposed the steps, and relaxed on r²SCAN+rVV10's forces at the k-point (¼, ¼, ¼). Values in r²SCAN, PBEsol and LDA are each relaxed again in that functional, on its own lattice, and HSE06's are single points on the r²SCAN+rVV10 structures. Energies, gaps and charges are taken on four k-points that include Γ, after a search for lower electronic states, which also tries spin in the main method, and in the others if the gap is narrow. A gap is between the last filled and the first empty level there, a defect's included. The smooth cutoff is centred at 570 eV, or 510 eV in HSE06. The cell's edges are free and its angles held. The polar phase's long axis is a, its polar and spacer layers alternate along b, and its polar axis is c. Space groups are those of the pure oxides. The starting state was tested for a plateau by relaxing its atoms further, towards 0.001 eV/Å, and then its cell if they moved, and any fall of over 0.5 meV per formula unit was kept. The reversed states and any minimum on a route weren't tested so. The cations are in one fixed quasi-random arrangement. Coordinations are Hoppe's effective ones, with their weighted bond lengths. The dopants' and vacancies' sites aren't searched again in the reversed state, so it can differ in energy. Uniform reversal is a climbing elastic band on which the rows of anions along c are held in step, as is the ions' net shift along a and b. The atoms are otherwise free. A barrier is its top over the starting state. That top wasn't tested for a second unstable direction, so a lower way may lie beside it. The polarisation is half the charge that a reversal moves along c, by Berry phases. Those phases, and the images' and the reversed state's energies, are at (¼, ¼, ¼). The steepest slope is the field along c at which the band's own path would run downhill throughout. Nothing is relaxed in a field, so it only estimates the intrinsic coercive field. Real films switch by nuclei and moving walls, at lower fields. The free path holds no atoms, and its barrier depends on the cell's size. It was searched with PET-MAD, on which its way between the saddles rests. The other methods have only the saddle that is highest in the main one.", "known_errors": ["The checks against measurements give mean differences, for r²SCAN+rVV10 unless another method is named. Our marks were set beforehand. A value's is in brackets, and changes between compositions or stresses have to be within 50% of their size, with 80% going the right way.", "The polarisation by the tetragonal route, against spontaneous ones inferred from Y-doped HfO2 films: 12% off on 3 values (mark 20%). This met our marks.", "That polarisation, against √3 times the remanent one of (111) HfO2 films with Ce, Y or Zr: 2.1 times as large on 5 values (mark 20%); the changes are 46% off; 2 of 2 go the right way. This missed our marks. A remanent value counts only the part of a film that is polar and switches.", "The steepest slope of a uniform reversal's energy against its polarisation, on the route where it's least, against the coercive fields along c of (111) HfO2 films with Ce, Y or Zr: 7.7 times as large on 5 values (mark 50%). This missed our marks. Films switch by nuclei and moving walls.", "Barriers have no measured values. Other dopants weren't checked, nor the effects of vacancies or strain.", "VASP's r²SCAN+rVV10 differs by 4% on 22 barriers (of 74 meV per formula unit on average).", "In undoped crystals, on 24 barriers (of 106 meV per formula unit on average), the differences from the RPA are 5% for r²SCAN+rVV10, 7% for r²SCAN, 5% for PBEsol, 9% for LDA and 12% for HSE06.", "The free path is searched twice, the second time harder, and the lower sound one is kept. ", "Our DFT code warns that the Berry phases' mesh is coarse, but 2×2×4 k-points changed 15 polarisations by 0.3% at most.", "Another quasi-random arrangement of the dopants changed 48 uniform barriers by 11% on average, and 37 meV per formula unit at most."], "starting_state": {"r²SCAN+rVV10": {"a_b_c_A": [5.297, 5.031, 5.068], "volume_per_cation_site_A3": 33.76, "by_element": {"Al": {"coordination": 5.4, "bond_A": 1.946, "bader_charge_e": 2.6}, "Zr": {"coordination": 6.4, "bond_A": 2.133, "bader_charge_e": 2.69}, "W": {"coordination": 5.4, "bond_A": 1.896, "bader_charge_e": 3.14}, "O": {"coordination": 3.1, "bond_A": 2.106, "bader_charge_e": -1.35}}, "mean_anion_shifts_from_fluorite_A": {"tetragonal_along_a": 0.388, "polar_along_c": 0.222, "antipolar_along_c": 0.255}}, "gap_eV": {"r²SCAN+rVV10": 3.07, "HSE06": 4.12}}, "uniform_reversal": {"by the tetragonal structure": {"motion": "The threefold oxygens go back through their fluorite sites, and the same layers end polar.", "barrier_meV_per_formula_unit": {"r²SCAN+rVV10": 25.2, "r²SCAN": 24.7, "PBEsol": 25.8, "LDA": 26.0, "HSE06": 24.7}, "polarisation_uC_per_cm2": {"r²SCAN+rVV10": 43.9, "r²SCAN": 40.8, "PBEsol": 45.6, "LDA": 51.2}, "steepest_slope_as_a_field_there_and_back_MV_per_cm": {"r²SCAN+rVV10": [9.0, 6.1], "r²SCAN": [10.8, 5.1], "PBEsol": [8.5, 6.6], "LDA": [7.4, 7.5]}, "reversed_state's_energy_meV_per_formula_unit": {"r²SCAN+rVV10": 11.4, "r²SCAN": 14.2, "PBEsol": 9.4, "LDA": 9.6}, "r²SCAN+rVV10": {"tetragonal_minimum": "a distorted one, in which only 66% of the Hf and Zr that could have eight bonds keep them", "note": "A structure on the way lies below both polar states, so they're only metastable against it.", "anions'_mean_travel_against_the_cations_A": 0.475, "effective_charge_of_an_anion_over_that_travel_e": -1.95, "images": {"charge_switched_uC_per_cm2": [0.0, 5.9, 13.1, 17.8, 23.7, 30.5, 37.4, 44.0, 53.7, 63.3, 71.0, 80.4, 87.8], "energy_meV_per_formula_unit": [0.0, 2.5, 5.9, 4.5, -1.1, -9.4, -13.7, -4.8, 10.3, 21.6, 25.5, 17.8, 11.4], "largest_force_left_eV_per_A": 0.07}}, "top": {"r²SCAN+rVV10": {"a_b_c_A": [5.277, 5.057, 5.065], "volume_per_cation_site_A3": 33.79, "by_element": {"Al": {"coordination": 4.3, "bond_A": 1.874, "bader_charge_e": 2.59}, "Zr": {"coordination": 6.2, "bond_A": 2.126, "bader_charge_e": 2.69}, "W": {"coordination": 5.2, "bond_A": 1.916, "bader_charge_e": 3.11}, "O": {"coordination": 3.0, "bond_A": 2.096, "bader_charge_e": -1.35}}, "mean_anion_shifts_from_fluorite_A": {"tetragonal_along_a": 0.363, "polar_along_c": -0.159, "antipolar_along_c": -0.151}}, "gap_eV": {"r²SCAN+rVV10": 3.12, "HSE06": 4.17}}}, "with the layers changing roles": {"motion": "The spacer layers turn polar as the polar ones turn into spacers. Halfway is the Pbcn structure, or the tetragonal one where the antipolar shift vanishes.", "barrier_meV_per_formula_unit": {"r²SCAN+rVV10": 17.8, "r²SCAN": 10.9, "PBEsol": 21.7, "HSE06": 17.4}, "polarisation_uC_per_cm2": {"r²SCAN+rVV10": 40.1, "r²SCAN": 34.5, "PBEsol": 42.2, "LDA": 50.5}, "steepest_slope_as_a_field_there_and_back_MV_per_cm": {"r²SCAN+rVV10": [4.8, 4.4], "r²SCAN": [4.3, 3.3], "PBEsol": [5.6, 5.3]}, "reversed_state's_energy_meV_per_formula_unit": {"r²SCAN+rVV10": 7.2, "r²SCAN": 5.5, "PBEsol": 7.5, "LDA": 9.9}, "no_field": "In LDA the band takes another way, or is too irregular for one.", "antipolar_shift_near_halfway_A": {"r²SCAN+rVV10": 0.04, "r²SCAN": 0.05, "PBEsol": 0.04, "LDA": 0.02}, "r²SCAN+rVV10": {"anions'_mean_travel_against_the_cations_A": 0.435, "effective_charge_of_an_anion_over_that_travel_e": -1.94, "images": {"charge_switched_uC_per_cm2": [0.0, 4.6, 9.4, 14.3, 19.5, 25.4, 32.1, 40.5, 48.3, 55.0, 62.0, 66.0, 70.5, 75.2, 80.1], "energy_meV_per_formula_unit": [0.0, 2.3, 6.9, 11.0, 12.2, 9.9, 6.1, 6.4, 10.5, 15.4, 18.0, 17.1, 13.6, 9.3, 7.2], "largest_force_left_eV_per_A": 0.07}}, "top": {"r²SCAN+rVV10": {"a_b_c_A": [5.283, 5.053, 5.07], "volume_per_cation_site_A3": 33.83, "by_element": {"Al": {"coordination": 4.5, "bond_A": 1.886, "bader_charge_e": 2.59}, "Zr": {"coordination": 6.1, "bond_A": 2.124, "bader_charge_e": 2.69}, "W": {"coordination": 5.4, "bond_A": 1.896, "bader_charge_e": 3.16}, "O": {"coordination": 2.9, "bond_A": 2.092, "bader_charge_e": -1.35}}, "mean_anion_shifts_from_fluorite_A": {"tetragonal_along_a": 0.357, "polar_along_c": -0.11, "antipolar_along_c": 0.132}}, "gap_eV": {"r²SCAN+rVV10": 3.06, "HSE06": 4.11}}}, "across the cation planes": {"motion": "The threefold oxygens go on through a plane of cations, by the Pbcm structure. That moves charge the opposite way to the other two routes.", "barrier_meV_per_formula_unit": {"r²SCAN+rVV10": 136.1, "r²SCAN": 151.5, "PBEsol": 136.6, "LDA": 128.8, "HSE06": 173.1}, "polarisation_uC_per_cm2": {"r²SCAN+rVV10": 80.2, "r²SCAN": 85.0, "PBEsol": 78.7, "LDA": 73.0}, "steepest_slope_as_a_field_there_and_back_MV_per_cm": {"r²SCAN+rVV10": [12.3, 12.7], "r²SCAN": [12.8, 12.7], "PBEsol": [13.0, 14.0], "LDA": [13.5, 13.2]}, "reversed_state's_energy_meV_per_formula_unit": {"r²SCAN+rVV10": 7.2, "r²SCAN": 5.4, "PBEsol": 7.5, "LDA": 10.2}, "r²SCAN+rVV10": {"anions'_mean_travel_against_the_cations_A": 0.832, "effective_charge_of_an_anion_over_that_travel_e": -2.03, "images": {"charge_switched_uC_per_cm2": [0.0, 9.4, 20.8, 37.0, 56.6, 78.6, 104.8, 123.7, 140.4, 151.6, 160.4], "energy_meV_per_formula_unit": [0.0, 6.6, 26.1, 67.0, 113.8, 136.2, 113.7, 80.5, 36.7, 14.7, 7.2], "largest_force_left_eV_per_A": 0.07}}, "top": {"r²SCAN+rVV10": {"a_b_c_A": [5.265, 4.963, 4.996], "volume_per_cation_site_A3": 32.63, "by_element": {"Al": {"coordination": 4.9, "bond_A": 1.932, "bader_charge_e": 2.59}, "Zr": {"coordination": 6.2, "bond_A": 2.129, "bader_charge_e": 2.67}, "W": {"coordination": 5.6, "bond_A": 1.921, "bader_charge_e": 3.11}, "O": {"coordination": 3.0, "bond_A": 2.092, "bader_charge_e": -1.34}}, "mean_anion_shifts_from_fluorite_A": {"tetragonal_along_a": 0.371, "polar_along_c": 0.618, "antipolar_along_c": 0.622}}, "gap_eV": {"r²SCAN+rVV10": 2.91, "HSE06": 3.97}}}}, "easiest_uniform_route": {"r²SCAN+rVV10": "with the layers changing roles", "r²SCAN": "with the layers changing roles", "PBEsol": "with the layers changing roles", "HSE06": "with the layers changing roles"}, "lowest_free_path_found": {"search": "PET-MAD relaxed 14 paths, towards 3 reversed states. The one that was kept, by its r²SCAN+rVV10 top, began as the route with the layers changing roles, taken as a moving front. It has 1 high summit in PET-MAD, of which r²SCAN+rVV10 refined 1.", "barrier_meV_per_formula_unit": {"r²SCAN+rVV10": 8.8, "r²SCAN": 6.4, "PBEsol": 11.9, "LDA": 15.7, "HSE06": 6.2}, "PET-MAD": {"deepest_well_on_the_way_under_both_polar_states_meV_per_formula_unit": 7}, "r²SCAN+rVV10": {"barrier_eV_per_cell": 0.28, "barrier_over_the_lowest_uniform_one": 0.49, "rows_of_oxygen_at_the_top": {"under a fifth of the way": 0, "on their way": 8, "over four fifths of the way": 8}}, "top": {"r²SCAN+rVV10": {"a_b_c_A": [5.294, 5.046, 5.08], "volume_per_cation_site_A3": 33.93, "by_element": {"Al": {"coordination": 4.6, "bond_A": 1.872, "bader_charge_e": 2.59}, "Zr": {"coordination": 6.2, "bond_A": 2.125, "bader_charge_e": 2.69}, "W": {"coordination": 5.6, "bond_A": 1.901, "bader_charge_e": 3.17}, "O": {"coordination": 3.0, "bond_A": 2.092, "bader_charge_e": -1.35}}, "mean_anion_shifts_from_fluorite_A": {"tetragonal_along_a": 0.374, "polar_along_c": -0.138, "antipolar_along_c": 0.168}}, "gap_eV": {"r²SCAN+rVV10": 3.1, "HSE06": 4.15}}}, "changes": {"from": "ZrO2, stress-free", "the barrier to uniform reversal by the tetragonal structure, in meV per formula unit": {"r²SCAN+rVV10": -17.0, "r²SCAN": -16.1, "PBEsol": -15.7, "LDA": -13.0, "HSE06": -16.4, "methods_agree_on_the_sign": "yes"}, "the barrier to uniform reversal with the layers changing roles, in meV per formula unit": "Not compared, as the two cases' bands pass by different structures halfway.", "the barrier to uniform reversal across the cation planes, in meV per formula unit": {"r²SCAN+rVV10": 7.0, "r²SCAN": 9.1, "PBEsol": 1.8, "LDA": -1.9, "HSE06": 9.3, "methods_agree_on_the_sign": "too close to tell"}, "the barrier on the lowest free path found, in meV per formula unit": {"r²SCAN+rVV10": -33.4, "r²SCAN": -34.4, "PBEsol": -29.7, "LDA": -22.6, "HSE06": -34.7, "methods_agree_on_the_sign": "yes", "note": "The two paths lead to different reversed states, by different routes, which the methods can rank differently. The two paths differ in kind, as only one has its rows in step at its top."}, "the polarisation that reverses by the tetragonal structure, in μC/cm²": {"r²SCAN+rVV10": -9.8, "r²SCAN": -10.9, "PBEsol": -8.9, "LDA": -5.2, "methods_agree_on_the_sign": "yes"}, "the polarisation that reverses across the cation planes, in μC/cm²": {"r²SCAN+rVV10": 13.7, "r²SCAN": 17.2, "PBEsol": 12.5, "LDA": 6.9, "methods_agree_on_the_sign": "yes"}}, "r²SCAN+rVV10_structure_at_the_top_with_the_layers_changing_roles": {"cell_A": [[10.565, 0.0, 0.0], [0.0, 10.106, 0.0], [0.0, 0.0, 10.139]], "fractional_positions": {"Al": "0.0132 0.9998 0.0117; 0.5238 0.5050 0.5242", "Zr": "0.0131 0.9942 0.5265; 0.9897 0.2342 0.2510; 0.9933 0.2500 0.7751; 0.9991 0.4981 0.0154; 0.0009 0.4959 0.5234; 0.9869 0.7635 0.2645; 0.9904 0.7650 0.7847; 0.2342 0.0015 0.2723; 0.2461 0.9989 0.7750; 0.2624 0.2614 0.0298; 0.2656 0.2550 0.5281; 0.2379 0.4963 0.7735; 0.2645 0.7616 0.0142; 0.2595 0.7511 0.5261; 0.4990 0.0078 0.0245; 0.5050 0.9956 0.5212; 0.4971 0.2639 0.2922; 0.4931 0.2651 0.7719; 0.5119 0.5061 0.0239; 0.5010 0.7462 0.2748; 0.4943 0.7476 0.7608; 0.7372 0.9923 0.2710; 0.7385 0.0020 0.7736; 0.7498 0.2467 0.0164; 0.7661 0.2493 0.5166; 0.7475 0.4937 0.2710; 0.7406 0.4995 0.7672; 0.7518 0.7569 0.0194; 0.7649 0.7571 0.5271", "W": "0.2202 0.5079 0.2706", "O": "0.1576 0.1362 0.1370; 0.0862 0.1118 0.3761; 0.1682 0.1048 0.6220; 0.0789 0.1012 0.8757; 0.0971 0.3870 0.1534; 0.1691 0.3803 0.3906; 0.0983 0.3609 0.6387; 0.1422 0.3646 0.8977; 0.1652 0.6236 0.1349; 0.0767 0.6018 0.3615; 0.1664 0.6009 0.6159; 0.0896 0.6158 0.8801; 0.0850 0.8914 0.1411; 0.1462 0.8596 0.3925; 0.1089 0.8593 0.6462; 0.1481 0.8678 0.8946; 0.4150 0.1624 0.1282; 0.3401 0.1367 0.3790; 0.4133 0.1318 0.6340; 0.3342 0.1376 0.8878; 0.3385 0.4100 0.1700; 0.4212 0.3791 0.4347; 0.3403 0.3641 0.6727; 0.3958 0.3861 0.9111; 0.4183 0.6572 0.1140; 0.3207 0.6243 0.3572; 0.4189 0.6276 0.6093; 0.3386 0.6408 0.8676; 0.3418 0.9030 0.1361; 0.3956 0.8701 0.3959; 0.3553 0.8761 0.6463; 0.3993 0.8820 0.8917; 0.6606 0.1091 0.1236; 0.5865 0.1061 0.3748; 0.6625 0.1170 0.6235; 0.5854 0.1196 0.8780; 0.5953 0.3728 0.1495; 0.6616 0.3581 0.3905; 0.5924 0.3861 0.6462; 0.6449 0.3738 0.8964; 0.6625 0.6154 0.1285; 0.5758 0.5927 0.3732; 0.6615 0.6183 0.6207; 0.5917 0.6167 0.8741; 0.5918 0.8726 0.1469; 0.6458 0.8589 0.3961; 0.6059 0.8727 0.6459; 0.6457 0.8738 0.8964; 0.9141 0.1181 0.1064; 0.8379 0.1368 0.3648; 0.9185 0.1406 0.6200; 0.8288 0.1543 0.8596; 0.8486 0.3692 0.1409; 0.9108 0.3762 0.3882; 0.8498 0.3877 0.6384; 0.8939 0.3904 0.8880; 0.9106 0.6307 0.1272; 0.8341 0.6366 0.3798; 0.9174 0.6437 0.6283; 0.8382 0.6469 0.8726; 0.8361 0.8612 0.1623; 0.8971 0.8844 0.4011; 0.8588 0.8873 0.6548; 0.9012 0.8963 0.9134"}}, "notes_on_the_results": {"doubts": ["In LDA the band with the layers changing roles settled on another way than in r²SCAN+rVV10, so its top (29.4 meV per formula unit) isn't counted as this route's barrier."]}, "run_times": ["tighter r²SCAN+rVV10 relaxations of the phases in our DFT code, 12 runs (96 atoms): 45 to 81 s each on 8 vCPUs (AMD EPYC 9755, Intel Xeon 6975P-C).", "one route's r²SCAN+rVV10 relaxations and elastic bands in our DFT code, with starts and steps from PET-MAD, 4 runs (96 atoms): 676 to 1,821 s each on 8 vCPUs (AMD EPYC 9755).", "a search for paths with PET-MAD, and its r²SCAN+rVV10 saddles in our DFT code, 2 runs (96 atoms): 1,027 to 1,505 s each on 16 vCPUs (Intel Xeon 6975P-C, Intel Xeon Platinum 8488C).", "r²SCAN+rVV10 single points in our DFT code, with a search for lower electronic states and Bader charges (96 atoms): 1,611 s on 8 vCPUs (AMD EPYC 9755).", "the phases, bands and saddle relaxed again in r²SCAN, in our DFT code, with steps from PET-MAD (96 atoms): 1,980 s on 8 vCPUs (AMD EPYC 9755).", "tighter r²SCAN relaxations of the phases in our DFT code (96 atoms): 274 s on 8 vCPUs (AMD EPYC 9755).", "r²SCAN single points in our DFT code, with a search for lower electronic states (96 atoms): 629 s on 8 vCPUs (AMD EPYC 9755).", "the phases, bands and saddle relaxed again in PBEsol, in our DFT code, with steps from PET-MAD (96 atoms): 1,145 s on 8 vCPUs (AMD EPYC 9755).", "tighter PBEsol relaxations of the phases in our DFT code (96 atoms): 174 s on 8 vCPUs (AMD EPYC 9755).", "PBEsol single points in our DFT code, with a search for lower electronic states (96 atoms): 165 s on 8 vCPUs (AMD EPYC 9755).", "the phases, bands and saddle relaxed again in LDA, in our DFT code, with steps from PET-MAD (96 atoms): 1,545 s on 8 vCPUs (AMD EPYC 9755).", "tighter LDA relaxations of the phases in our DFT code (96 atoms): 155 s on 8 vCPUs (AMD EPYC 9755).", "LDA single points in our DFT code, with a search for lower electronic states (96 atoms): 211 s on 8 vCPUs (AMD EPYC 9755).", "HSE06 single points in our DFT code, with a search for lower electronic states, 2 runs (96 atoms): 12 to 56 s each on one H100.", "r²SCAN+rVV10 single points in our DFT code, with a search for lower electronic states and Berry phases (96 atoms): 2,983 s on 8 vCPUs (AMD EPYC 9755).", "r²SCAN single points in our DFT code, with a search for lower electronic states and Berry phases (96 atoms): 1,958 s on 8 vCPUs (AMD EPYC 9755).", "PBEsol single points in our DFT code, with a search for lower electronic states and Berry phases (96 atoms): 415 s on 8 vCPUs (AMD EPYC 9755).", "LDA single points in our DFT code, with a search for lower electronic states and Berry phases (96 atoms): 470 s on 8 vCPUs (AMD EPYC 9755).", "r²SCAN+rVV10 single points in our DFT code, with a search for lower electronic states, 2 runs (96 atoms): 170 to 171 s each on 8 vCPUs (AMD EPYC 9755)."]}